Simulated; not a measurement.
{"property": "core-level binding energies and their shifts (XPS)", "surface": "bare TiN(100)", "species": "H2O2 (hydrogen peroxide), after a reaction on the surface. It is split into 2 × OH (bonded to the surface's Ti). Within the adsorbate 1 O–O bond opened.", "structure_from": "r²SCAN+rVV10 in our DFT code relaxed it, after a search with a learned potential. That search was for the whole adsorbate and met this product on the way, so other products may lie lower, and the barrier to it wasn't calculated. In that functional it lies at -6.07 eV from the clean slab and the free adsorbate.", "series": ["Core levels of the products of the adsorption of oxidants on bare TiN(100), changing the oxidant", "Core levels of the products of the adsorption of H2O2 on the metals, nitrides and oxides that meet in selective deposition, changing the surface"], "slab": "The slab was cut from the bulk crystal, with 4 atomic layers. The lowest 2 are held at the bulk's places. Here its cell has 52 Ti, 52 N, 2 O and 2 H in all, on 1.16 nm², which makes 0.86 of the added species per nm².", "definition": "A binding energy is the energy that takes one electron out of that atom's core shell, with the other electrons relaxed and the nuclei held, as in the main line of an X-ray photoelectron spectrum (XPS). It counts from the Fermi level. For a shift from a gas, the clean face's work function is added. A shift is this line less the other, so that a positive one is a higher binding energy. Its initial-state part is the change in the depth of the shell's Kohn–Sham level without a hole, and its final-state part is the rest, which is negative where the hole is better screened. Satellites, multiplets and vibrations are left out.", "method": "Plane-wave PAW DFT in VASP 6.6.1, in r²SCAN, RPBE and PBEsol, all on that one structure, with a cutoff of 450 eV, real-space projectors, Gaussian smearing of 0.15 eV, a Γ-centred 3×3 mesh, and the Coulomb kernel cut off across the vacuum. The PAW files are Ti_sv, N_GW, O and H. Each energy is the difference of two self-consistent total energies, with and without the hole (ΔSCF). The hole is spherical and has no spin, and the rest of the core is frozen. The runs have no spin. The electron goes to the Fermi level. Our own classical correction, for a charge and its mirror image with the calculated dipole, takes out the repulsion of the hole's periodic images. Charges are Bader's, from critic2, and count the hole's own. They're only a rough guide to a shift, since a hole makes its atom's basin swell, and the border between two atoms of one element moves easily. So a species' gain of Bader electrons overstates what the hole draws from the slab, most of all where its atom is bonded to the surface. A bond here is a distance within about 0.4 Å of the sum of two covalent radii.", "scale": "The calculation gives only differences, so each functional is made to match one measured line of each element, which no shift depends on: O 1s at 539.9 eV in H2O gas (as given by Ozaki et al., 2016); Ti 2p3/2 at 453.8 eV from the Fermi level in titanium (as given by the X-Ray Data Booklet); N 1s at 405.52 eV in NH3 gas (as given by Jana and Herbert, 2023).", "known_errors": "Our lab check was on faces of metals, clean and with atoms or small molecules. r²SCAN missed 19 measured shifts of the substrate's own top atoms by 0.07 eV on average, or 20% of their mean size (RPBE by 0.06 eV and PBEsol by 0.06 eV), and by 0.1 at most, and had the right sign in 15 of the 15 of 0.2 eV or more. It missed 34 binding energies by 0.20 eV on average, or 0.05% (RPBE by 0.26 eV and PBEsol by 0.27 eV), and by 0.7 at most. In a change of those from one species or surface to another it missed by 0.29 eV, or 23% of the changes' mean size. That met our own marks. It had no case like this one, with such a species on this sort of substrate, so these values' errors may be larger. The scale of Ti is set in a metallic crystal, and carries over to other materials less well. On such scales r²SCAN's binding energies of gases were off from measurements by -0.1 to +0.1 eV for Sn, -1.2 to -0.3 eV for Ti, -1.1 to -0.3 eV for Cr, +0.3 to +0.4 eV for Fe and +0.2 to +0.9 eV for Co (at most 0.3%), and no other element was tested. A distance between such a line and another element's has that error too, and shifts between like compounds should be surer. On the molecules by which we chose the PAW files, r²SCAN's shifts differed on average from those of all-electron PySCF, whose whole core relaxes, by 0.03 eV for O (2%; 8 molecules; 0.05 eV in the final-state part alone), 0.09 eV for Ti (3%; 3 molecules; 0.10 eV in the final-state part alone) and 0.04 eV for N (1%; 8 molecules; 0.02 eV in the final-state part alone). In tests on Al, Cu or Ru, a line moved by 0.02 eV on average and 0.07 at most with the holes twice as far apart, at the same coverage (6 holes, in PBEsol); by 0.01 eV on average and 0.02 at most with a finer k-mesh (6 holes, in PBEsol); by 0.04 eV on average and 0.14 at most with a cutoff of 600 eV and exact projectors (6 holes, in r²SCAN). At the top of a tall species the holes' distance moved one by 0.11 eV. No thicker slab of a metal was tested. No shift of a surface species from a free molecule was checked against measurements, and such a one also has the error of the face's vacuum level. The lines are for this coverage, and include the field of the species in the other cells. In three PBEsol tests outside metals, a quarter of the coverage moved a line by 0.14 to 0.37 eV, or 14 to 27% of the species' change to the vacuum level. A line also depends on its structure: bonds 0.02 Å shorter moved one molecule's Hf 4f by 0.22 eV.", "substrate": {"about": "Its own lines are of a hole in a supercell of 128 atoms of the bulk crystal, at the slab's calculated lattice. The scales' crystals have lattices of their own, so even a pure metal's line can differ a little from the one that sets its scale.", "binding_energy_eV": {"Ti 2p3/2": {"r²SCAN": 454.73, "RPBE": 454.75, "PBEsol": 454.76}, "N 1s": {"r²SCAN": 397.22, "RPBE": 397.22, "PBEsol": 397.43}}, "clean_face's_work_function_eV": {"r²SCAN": 2.71, "RPBE": 2.63, "PBEsol": 2.91}, "work_function_with_the_species_in_r²SCAN_eV": 3.29}, "lines": [{"line": "O 1s", "atom": "O1", "which_is": "O in OH, bonded to H, and to Ti of the surface", "atoms_like_it_with_itself": 2, "bond_lengths_ang": {"H": [0.98], "surface Ti": [1.82]}, "hydrogen_bonds": ["donated to O, 1.89 Å from the H"], "height_over_the_clean_face's_outermost_heavy_atom_ang": 2.0, "binding_energy_eV": {"r²SCAN": 530.6, "RPBE": 530.54, "PBEsol": 530.57}, "shifts": [{"from": "free H2O2's O bonded to H and O", "eV": {"r²SCAN": -7.57, "RPBE": -7.68, "PBEsol": -7.49}, "initial-state_part_in_r²SCAN_eV": -3.48, "final-state_part_in_r²SCAN_eV": -4.09}], "in_r²SCAN": {"bader_charge_without_and_with_the_hole_e": [-1.25, -0.82], "species'_gain_of_bader_electrons_with_the_hole": 0.48, "range_of_the_like_atoms'_initial-state_shifts_from_this_one_eV": [0.0, 0.27], "correction_for_the_hole's_images_already_included_eV": -0.03}}, {"line": "Ti 2p3/2", "atom": "Ti2", "which_is": "surface Ti bonded to 5 N, and to O of the species", "atoms_like_it_with_itself": 2, "bond_lengths_ang": {"N": [2.13, 2.13, 2.15, 2.15, 2.34], "species O": [1.82]}, "height_over_the_clean_face's_outermost_heavy_atom_ang": 0.2, "binding_energy_eV": {"r²SCAN": 455.58, "RPBE": 455.49, "PBEsol": 455.47}, "shifts": [{"from": "the substrate's own line", "eV": {"r²SCAN": 0.85, "RPBE": 0.74, "PBEsol": 0.71}, "initial-state_part_in_r²SCAN_eV": 0.65, "final-state_part_in_r²SCAN_eV": 0.2}], "in_r²SCAN": {"bader_charge_without_and_with_the_hole_e": [2.03, 1.67], "range_of_the_like_atoms'_initial-state_shifts_from_this_one_eV": [0.0, 0.06], "correction_for_the_hole's_images_already_included_eV": 0.0}}], "agreement_of_the_functionals": {"shifts_whose_sign_they_agree_on": 2, "shifts_whose_sign_they_disagree_on": 0, "their_mean_span": "0.16 eV, or 4% of the shifts' mean size"}, "clean_face's_top_atoms'_binding_energies_in_r²SCAN_eV": ["Ti bonded to 5 N, 0.2 Å deep: 454.80", "Ti bonded to 6 N, 2.2 Å deep: 454.55"], "structure": {"about": "In Å, with z along the outward normal. The atoms with lines are numbered, and the rest of the species and the slab's nearest atoms follow.", "cell_ang": [[10.77, 0.0, 0.0], [0.0, 10.77, 0.0], [0.0, 0.0, 19.0]], "atoms": ["O1 0.00 0.00 0.00", "Ti2 0.09 -0.07 -1.82", "O -2.33 1.51 0.00", "H -2.67 2.22 0.54", "H -0.77 0.51 0.32", "Ti -2.40 1.59 -1.90", "N 2.17 0.34 -2.08", "N 0.51 -2.15 -2.08", "N -1.99 -0.49 -2.10", "N -0.32 2.01 -2.11", "N 0.09 -0.07 -4.16", "N -2.82 3.67 -2.06", "Ti 2.57 -1.73 -2.19", "Ti 1.75 2.41 -2.20", "Ti -1.57 -2.56 -2.19", "N -4.49 1.17 -2.08", "Ti -1.96 -0.45 -4.20", "Ti 0.50 -2.11 -4.20", "Ti 2.12 0.34 -4.21", "Ti -0.35 1.97 -4.20"]}, "run_times": ["the ground state of a slab in VASP, in PBEsol and then RPBE and then r²SCAN (108 atoms): 3,798 s on 16 vCPUs (AMD EPYC).", "a core hole of a slab in VASP, in PBEsol and then RPBE and then r²SCAN, 2 runs (108 atoms): 3,302 to 4,760 s each on 16 vCPUs (AMD EPYC)."]}